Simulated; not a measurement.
{"formula": "CeCuSn", "space_group": "P6_3/mmc", "property": "plasma frequency and Fermi velocity", "method": {"name": "r²SCAN", "program": "The DFT code and BoltzTraP2 26.3.1", "known_error": "In our tests on 28 metals, its plasma frequencies missed the measured ones by 13% in the median and were mostly too high, most of all in the magnets Fe and FeSn, at 1.7 and 2.6 times the measured."}, "notes": ["BoltzTraP2 interpolated the bands from 264 irreducible k-points. The sums over the Fermi surface are at 300 K, without spin–orbit coupling. The plasma frequency is Drude's, unscreened. All electrons are taken to have one mean free path λ, which isn't calculated. Correlations that make electrons heavier are left out.", "These are the figures of the magnetic order that is given, and can change much with that order.", "Where Ce's 4f states lie at the Fermi level, their correlation can make the real velocity and plasma frequency far lower.", "The remaining notes are on the crystal's structure and ground state.", "A real form can lie above another if it is made at high pressure or temperature. DFT can also misrank two forms, as r²SCAN puts rutile above anatase, and hcp Co above bcc.", "r²SCAN leaves the 4f electron of trivalent Ce at the Fermi level, which can make an insulator a metal. A partly filled 4f shell has several states in r²SCAN, and a calculation can end in one that is up to 0.1 eV per atom above the lowest.", "r²SCAN can give a metal moments that are too large, or that the real one lacks, and can choose the wrong order."], "caution": "The crystal's structure or ground state is in some doubt; see the notes after the results.", "structure": {"cell": {"a": 4.533, "c": 8.24}, "sites": [["Ce", "2a", 0, 0, 0], ["Cu", "2c", "1/3", "2/3", 0.25], ["Sn", "2d", "1/3", "2/3", 0.75]], "relaxed_in": "r²SCAN", "starting_structure": "a calculated one from the Materials Project"}, "values": {"plasma_frequency_eV": 1.61, "rms_fermi_velocity_1e5_m_per_s": 4.14, "resistivity_times_mean_free_path_1e-16_ohm_m2": 85.5, "lowest_plasma_frequency_eV": 1.02, "highest_plasma_frequency_eV": 1.83, "resistivity_times_mean_free_path_along_best_axis_1e-16_ohm_m2": 67.9, "resistivity_times_mean_free_path_along_worst_axis_1e-16_ohm_m2": 177, "spin_polarisation_of_current_percent": 3}, "ground_state": {"method": "r²SCAN", "program": "dft", "energy_above_hull_meV_per_atom": 9, "magnetic_order": "ferromagnetic", "kind_of_order_is_decided_in_this_method": false}, "notes_on_the_results": {"notes": ["The plasma frequency is 1.83 eV in the ab plane and 1.02 along c, with a root mean square of 1.61.", "The resistivity times λ is 67.9 × 10⁻¹⁶ Ω m² in the ab plane and 177 along c, with a harmonic mean of 85.5.", "The mean plasma frequency is 1.15 eV for the majority spin and 1.12 eV for the minority spin, which add in squares. In these sums the two spins have 0.10 and 0.04 states per eV and atom, with root-mean-square velocities of 3.53 and 5.32 × 10⁵ m/s. With one relaxation time, the current's spin polarisation is 3%, in favour of the majority spin.", "The remaining notes are on the crystal's structure and ground state.", "The crystal lies 9 meV per atom above another structure of this formula, one from OQMD in space group F-43m.", "The magnetic order is undecided, since the lowest states are too close to rank with confidence."]}, "run_times": {"this_property": ["r²SCAN single point with band energies, 5 runs (6 atoms, 864 k-points, spin-polarised): from 41 s (bands at 56 k-points) to 54 s (bands at 320 k-points) on 16 vCPUs (AMD EPYC), summing to 3.8 min.", "BoltzTraP2, band interpolation and Boltzmann transport, 3 runs (6 atoms, 14 bands): from 6 s (56 irreducible k-points) to 9 s (264 irreducible k-points) on 4 vCPUs (AMD EPYC), summing to 23 s.", "Together these used 63 vCPU-minutes."]}}